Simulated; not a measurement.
{"material": "amorphous SiO₂/largely crystalline HfO₂ with an oxide layer of 50% Tc and 50% Y, at 3.6×10¹⁴ cations/cm²", "family": "thinner and thicker dipole layers between amorphous silica and largely crystalline hafnia", "design": {"dopant": "Tc", "codopant": "Y", "share": 50, "cations": 4}, "added_cations_1e14_per_cm2": {"Tc": 1.81, "Y": 1.81}, "method": "Learned potentials made this structure. NEP89 quenched the two films, and PET-MAD relaxed them, and then, with every mass set to 25 u, melted the middle of the stack at 5000 K, held it at 3200 K for 4.5 ps, cooled it to 1400 K in 9 ps and then to 100 K, and relaxed it. r²SCAN at 500 eV (PAW, Γ point, dipole correction) then relaxed it for up to 12 steps, towards 0.12 eV/Å. Atoms tagged 0 stayed where the potentials put them, and those tagged 2 moved as one body. The undoped stacks' and crystalline oxides' values were calculated beforehand in the DFT code, with the same PAW files. A threshold shift is the vacuum step of a blank, which is the same stack with a layer of HfO₂, less this stack's. In trials with Tc alone, at eight cations a cell, no chain of bonds joined the silica to the hafnia in 8 of 11 cells. The shift of such a cell is that of two separate faces with the oxide between them, and not of a bonded gate stack. The blank's layer has as many cations as this one. What HSE06 adds to the blank is taken from a blank with eight. No cell was tested for whether bonds still join the silica to the hafnia.", "check_against_measurements": "At this dose the method failed its check. With La, Al and Y, mean shifts from the blank were 0.165 V off, where predicting no shift gives 0.166, though the three came out in the measured order. From the stack with no layer, which wasn't the check's zero, they were 0.05 V off. The measured values were interpolated or scaled from other doses, and the other elements and quantities are unchecked at this one. No measured shift was compared for Tc. Measured with Y alone, in other stacks: −0.14 V for 0.1 nm of its oxide, and −0.22 V for 0.7 nm (Zheng et al., IEEE Transactions on Electron Devices, 2022).", "limits": "There is no silicon channel, gate metal or fixed charge, and the layer was put at the interface by hand. The potentials have no explicit long-range electrostatics. PET-MAD's energies favour large dipoles more than r²SCAN's do, so it probably exaggerates differences between layers. The slab's free faces can set its gap. The melt's height is fixed by an assumed volume for each oxide, which the added thickness mostly repeats.", "note": "This is one small glass. Its step scatters from glass to glass by 0.6 to 1.2 V, depending on the layer, so only the mean of many is a prediction. A state's shares are as the DFT code divides it among the atoms, and another division would give other shares.", "zero_of_the_shifts": "The blank only adds HfO₂ to HfO₂, which should shift nothing, yet its vacuum step lies 0.21 ± 0.05 V from that of the stack with no layer, for an unknown cause. So the zero of these shifts is unsure by about that much, and those from the blank were mostly more negative than the measured ones.", "threshold_shift_of_all_cells_V": {"mean": -0.266, "standard_error": 0.083, "cells": 114, "mean_from_the_stack_with_no_layer": -0.044}, "r2SCAN": {"vacuum_step_hafnia_less_silica_eV": -0.858, "slab_gap_eV": 0.785, "highest_filled_state_shares": {"O": 0.95, "Si": 0.0, "Hf": 0.05, "Tc": 0.0, "Y": 0.0}, "lowest_empty_state_shares": {"O": 0.48, "Si": 0.01, "Hf": 0.02, "Tc": 0.49, "Y": 0.0}, "threshold_shift_V": -0.365, "largest_force_left_eV_per_angstrom": 0.092, "dopants": {"Tc": {"effective_coordination_number": 4.38, "oxygen_bond_angstrom": 1.77, "share_of_its_oxygens_on_Si": 0.1, "share_of_its_oxygens_on_Hf": 0.6}, "Y": {"effective_coordination_number": 5.57, "oxygen_bond_angstrom": 2.274, "share_of_its_oxygens_on_Si": 0.17, "share_of_its_oxygens_on_Hf": 0.67}}, "Si_O_Si_bridges": 44, "oxygens_on_one_Si": 8, "O_O_bonds": 0}, "structure_from_the_learned_potentials": {"cell_angstrom": [10.5, 10.5, 29.0], "elements": "O O Si O Si O Si O O O O Si O Si O O Si O O O O O O Si O O O O Si O O O Si Si Si O O Si O O Si O Si O O Si Si O O Si O Si Si O Si Si O O O O O O O O O O O Si O O Si Si Hf O O Hf O Hf Hf O O O O O O Hf O Hf O O O O O Hf Hf O Hf Hf O O Hf Hf O O Hf Hf Hf O O Hf O Hf O O O O O O Hf Hf O O O Hf O Hf O O O O O O O O O O O O Hf O O O Hf Hf O O O Tc O O Y O Tc O O Y O O", "tags": "11100011000100101010111111001111011110100100110001010000101110011011010122222211221222221121222212211121121121211122221212121121112111112112112111111111111111", "positions_angstrom": [[6.967, 2.456, 10.827], [3.769, 5.793, 10.021], [0.924, 6.234, 11.212], [10.055, 2.446, 9.232], [4.059, 4.326, 6.282], [10.076, 6.903, 8.073], [3.79, 6.571, 11.459], [8.586, 1.339, 12.654], [9.13, 8.247, 6.195], [6.52, 6.773, 8.036], [8.006, 0.011, 6.127], [4.256, 9.101, 10.42], [5.602, 4.932, 6.216], [1.937, 6.441, 5.974], [1.26, 7.286, 10.011], [5.473, 0.71, 6.864], [6.904, 6.371, 11.486], [7.048, 4.171, 8.268], [7.886, 6.614, 12.745], [9.766, 10.467, 7.98], [9.012, 0.252, 10.366], [5.371, 8.152, 9.838], [3.101, 9.387, 9.328], [3.22, 0.495, 9.576], [4.892, 3.491, 9.743], [10.392, 6.999, 12.154], [3.003, 5.303, 5.436], [2.064, 6.485, 7.599], [9.304, 0.066, 11.94], [5.766, 4.633, 15.324], [2.154, 3.564, 9.7], [7.008, 4.963, 10.734], [3.913, 1.186, 6.708], [9.146, 7.652, 12.926], [6.512, 3.72, 9.832], [4.608, 0.225, 10.5], [5.333, 6.396, 12.036], [9.46, 9.825, 6.49], [6.761, 3.101, 13.466], [7.665, 1.368, 8.321], [1.809, 9.397, 6.231], [7.608, 7.437, 10.381], [6.841, 5.403, 7.213], [6.835, 9.361, 8.24], [8.7, 9.136, 12.398], [0.62, 3.335, 10.261], [6.793, 7.977, 9.095], [0.389, 10.054, 5.706], [3.007, 0.001, 5.999], [4.496, 0.22, 18.659], [3.948, 2.685, 5.989], [3.547, 4.333, 9.341], [1.074, 7.456, 8.434], [0.328, 6.162, 5.669], [9.141, 1.09, 8.996], [9.542, 6.713, 6.547], [1.96, 8.767, 14.813], [3.537, 4.511, 7.762], [2.462, 1.258, 13.342], [7.93, 1.196, 19.783], [0.201, 4.89, 10.593], [3.166, 1.264, 8.154], [1.465, 8.93, 7.794], [0.672, 2.634, 11.734], [3.61, 8.201, 11.602], [2.218, 7.992, 5.469], [0.368, 0.081, 12.316], [7.058, 1.895, 12.391], [8.254, 5.712, 6.433], [2.108, 0.999, 10.594], [6.946, 0.243, 7.37], [1.486, 1.249, 12.086], [9.738, 8.91, 23.127], [2.734, 2.413, 21.558], [7.983, 4.817, 23.554], [7.986, 1.003, 22.039], [9.732, 2.415, 21.555], [4.485, 1.003, 22.042], [7.943, 5.227, 18.139], [9.646, 1.314, 17.862], [2.734, 7.661, 21.542], [0.986, 10.055, 23.559], [3.143, 0.542, 17.805], [7.989, 10.059, 23.56], [9.736, 5.134, 21.739], [6.236, 8.912, 23.131], [6.234, 10.388, 21.749], [0.987, 6.248, 22.022], [9.762, 9.148, 17.67], [6.004, 0.657, 18.028], [4.482, 10.058, 23.564], [9.745, 6.461, 18.0], [9.741, 7.661, 21.539], [2.736, 3.666, 23.14], [6.235, 3.67, 23.135], [7.984, 2.373, 23.511], [6.433, 2.408, 19.35], [9.734, 3.667, 23.137], [9.737, 10.388, 21.743], [4.445, 6.715, 19.954], [6.432, 10.151, 14.717], [0.869, 5.124, 18.001], [4.487, 2.371, 23.515], [6.753, 3.327, 17.41], [6.236, 7.669, 19.392], [0.986, 1.002, 22.037], [9.796, 2.678, 19.498], [1.017, 6.517, 19.879], [0.986, 7.612, 23.497], [9.812, 7.893, 19.46], [0.986, 4.811, 23.555], [2.726, 7.634, 19.368], [0.84, 6.52, 15.833], [6.904, 8.466, 17.531], [6.236, 5.134, 21.734], [7.988, 7.619, 23.493], [6.231, 2.414, 21.555], [2.738, 5.131, 21.741], [1.016, 0.053, 18.171], [7.986, 6.252, 22.02], [3.625, 6.706, 15.371], [4.487, 4.815, 23.556], [7.981, 6.494, 19.838], [2.735, 8.91, 23.13], [6.077, 6.069, 18.11], [7.954, 10.302, 18.098], [0.981, 2.368, 23.512], [4.642, 1.318, 19.882], [8.024, 10.262, 16.003], [9.514, 3.872, 17.673], [6.238, 7.664, 21.541], [0.748, 1.148, 19.804], [0.997, 0.887, 16.203], [1.092, 9.013, 19.52], [6.196, 0.621, 12.952], [1.221, 3.782, 16.48], [4.489, 7.618, 23.493], [8.051, 9.035, 19.67], [10.277, 2.524, 16.277], [2.736, 10.386, 21.746], [7.914, 3.768, 19.682], [4.525, 9.143, 19.122], [4.486, 6.25, 22.02], [8.639, 8.072, 16.079], [2.279, 8.698, 17.324], [2.548, 6.311, 17.791], [4.702, 9.662, 15.389], [2.21, 7.496, 15.965], [5.78, 1.725, 15.473], [0.838, 3.87, 19.471], [2.921, 0.377, 15.245], [6.986, 8.231, 14.784], [6.699, 3.201, 15.4], [2.346, 6.001, 12.048], [7.9, 6.194, 16.253], [5.812, 6.899, 16.063], [8.483, 2.993, 15.349], [9.636, 7.871, 14.44]]}, "structure_after_r2SCAN": {"cell_angstrom": [10.5, 10.5, 29.0], "elements": "O O Si O Si O Si O O O O Si O Si O O Si O O O O O O Si O O O O Si O O O Si Si Si O O Si O O Si O Si O O Si Si O O Si O Si Si O Si Si O O O O O O O O O O O Si O O Si Si Hf O O Hf O Hf Hf O O O O O O Hf O Hf O O O O O Hf Hf O Hf Hf O O Hf Hf O O Hf Hf Hf O O Hf O Hf O O O O O O Hf Hf O O O Hf O Hf O O O O O O O O O O O O Hf O O O Hf Hf O O O Tc O O Y O Tc O O Y O O", "tags": "11100011000100101010111111001111011110100100110001010000101110011011010122222211221222221121222212211121121121211122221212121121112111112112112111111111111111", "positions_angstrom": [[6.954, 2.407, 10.663], [3.734, 5.819, 9.997], [0.887, 6.259, 11.223], [10.055, 2.446, 9.232], [4.059, 4.326, 6.282], [10.076, 6.903, 8.073], [3.755, 6.58, 11.44], [8.392, 1.345, 12.63], [9.13, 8.247, 6.195], [6.52, 6.773, 8.036], [8.006, 0.011, 6.127], [4.248, 9.123, 10.419], [5.602, 4.932, 6.216], [1.937, 6.441, 5.974], [1.227, 7.306, 10.019], [5.473, 0.71, 6.864], [6.867, 6.348, 11.457], [7.048, 4.171, 8.268], [7.856, 6.577, 12.706], [9.766, 10.467, 7.98], [8.995, 0.281, 10.362], [5.414, 8.202, 9.901], [3.138, 9.34, 9.263], [3.133, 0.451, 9.546], [4.858, 3.506, 9.74], [10.375, 7.011, 12.209], [3.003, 5.303, 5.436], [2.064, 6.485, 7.599], [9.187, 0.092, 11.942], [5.215, 4.729, 14.829], [2.136, 3.567, 9.697], [6.959, 4.921, 10.746], [3.913, 1.186, 6.708], [9.06, 7.675, 12.866], [6.476, 3.723, 9.786], [4.485, 0.262, 10.522], [5.295, 6.393, 12.025], [9.46, 9.825, 6.49], [6.36, 3.104, 13.153], [7.665, 1.368, 8.321], [1.809, 9.397, 6.231], [7.618, 7.374, 10.345], [6.841, 5.403, 7.213], [6.835, 9.361, 8.24], [8.62, 9.121, 12.261], [0.594, 3.358, 10.242], [6.793, 7.977, 9.095], [0.389, 10.054, 5.706], [3.007, 0.001, 5.999], [3.874, 0.393, 18.299], [3.948, 2.685, 5.989], [3.52, 4.346, 9.338], [1.074, 7.456, 8.434], [0.328, 6.162, 5.669], [9.141, 1.09, 8.996], [9.542, 6.713, 6.547], [1.51, 8.587, 14.392], [3.537, 4.511, 7.762], [2.434, 1.195, 13.223], [7.273, 1.416, 19.411], [0.18, 4.912, 10.593], [3.166, 1.264, 8.154], [1.465, 8.93, 7.794], [0.652, 2.645, 11.704], [3.589, 8.213, 11.59], [2.218, 7.992, 5.469], [0.229, 0.149, 12.397], [6.881, 1.868, 12.212], [8.254, 5.712, 6.433], [1.923, 0.878, 10.5], [6.946, 0.243, 7.37], [1.403, 1.221, 12.018], [9.076, 9.126, 22.746], [2.073, 2.629, 21.177], [7.322, 5.033, 23.173], [7.325, 1.219, 21.658], [9.071, 2.631, 21.174], [3.824, 1.219, 21.661], [7.31, 5.442, 17.752], [9.024, 1.531, 17.502], [2.073, 7.877, 21.161], [0.324, 10.271, 23.178], [2.519, 0.659, 17.44], [7.328, 10.275, 23.179], [9.075, 5.349, 21.358], [5.575, 9.128, 22.75], [5.573, 10.604, 21.368], [0.326, 6.464, 21.641], [9.154, 9.393, 17.398], [5.364, 0.843, 17.662], [3.821, 10.274, 23.183], [9.097, 6.764, 17.54], [9.08, 7.877, 21.158], [2.075, 3.882, 22.759], [5.574, 3.885, 22.754], [7.322, 2.589, 23.13], [5.763, 2.602, 19.008], [9.073, 3.883, 22.756], [9.076, 10.603, 21.362], [3.8, 6.9, 19.561], [5.927, 10.221, 14.48], [0.203, 5.281, 17.661], [3.826, 2.587, 23.134], [6.116, 3.49, 16.966], [5.593, 7.846, 19.006], [0.325, 1.218, 21.656], [9.137, 2.897, 19.136], [0.352, 6.735, 19.471], [0.324, 7.828, 23.116], [9.188, 8.109, 19.108], [0.325, 5.027, 23.174], [2.093, 7.837, 18.985], [0.393, 6.313, 15.423], [6.346, 8.631, 17.171], [5.574, 5.35, 21.353], [7.327, 7.835, 23.112], [5.57, 2.63, 21.174], [2.076, 5.347, 21.36], [0.368, 0.252, 17.833], [7.325, 6.468, 21.639], [3.132, 6.578, 15.07], [3.826, 5.031, 23.175], [7.36, 6.692, 19.439], [2.074, 9.126, 22.749], [5.44, 6.261, 17.689], [7.336, 10.502, 17.772], [0.32, 2.584, 23.131], [3.976, 1.501, 19.506], [7.47, 10.468, 15.711], [8.894, 4.106, 17.305], [5.576, 7.88, 21.16], [0.088, 1.375, 19.435], [0.373, 0.972, 15.833], [0.507, 9.226, 19.158], [5.985, 0.603, 12.682], [0.692, 3.81, 16.319], [3.828, 7.834, 23.112], [7.4, 9.239, 19.333], [9.725, 2.643, 15.926], [2.074, 10.602, 21.365], [7.217, 3.969, 19.272], [3.916, 9.322, 18.754], [3.825, 6.466, 21.639], [8.119, 8.161, 15.872], [1.684, 8.776, 16.86], [1.927, 6.443, 17.445], [4.234, 9.521, 15.169], [1.7, 7.373, 15.612], [5.222, 1.833, 15.102], [0.135, 4.125, 19.199], [2.336, 0.134, 15.087], [6.606, 8.367, 14.421], [6.133, 3.31, 15.055], [2.318, 6.012, 12.037], [7.287, 6.306, 15.865], [5.252, 7.112, 15.608], [7.917, 3.174, 15.067], [9.358, 8.001, 14.408]]}, "run_times": ["melt and quench of 2 cells with the learned potential PET-MAD, 64 runs (158 atoms): 2,080 to 5,128 s each on 4 vCPUs (AMD EPYC, Intel Xeon).", "r²SCAN relaxation, 128 runs (158 atoms): 125 to 677 s each on 16 vCPUs (AMD EPYC, Intel Xeon).", "HSE06 single point, 3 runs (158 atoms): 720 to 1,061 s each on 16 vCPUs (AMD EPYC)."]}